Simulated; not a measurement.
{"formula": "BaAu2O2", "space_group": "I4_1/amd", "property": "band gap under pressure", "method": {"name": "r²SCAN, from cells of slightly less and more volume with the shape and atoms relaxed, at 0 K", "program": "dft", "known_error": "In our tests of r²SCAN on nine mostly stiff crystals without moments, the gap's dE/d ln V was on average 1.0 eV from the measured one and its dE/dP 7 meV per GPa, though a soft crystal's error per GPa can be many times that."}, "notes": ["The slopes leave out spin–orbit coupling, which can change them.", "The remaining notes are on the crystal's structure and ground state.", "In our tests on compounds of Rh, Ir, Pd, Pt or Au with oxygen or a halogen, the gap in r²SCAN was typically 30 to 50% narrower than HSE06's, which may itself be too wide.", "With spin–orbit coupling a gap in r²SCAN is usually too narrow, so it needn't be nearer the real one than the gap without."], "caution": "Some of these results are doubtful; see the notes after them.", "structure": {"origin_choice": 2, "cell": {"a": 6.006, "c": 10.615}, "sites": [["Ba", "4a", 0, 0.75, 0.125], ["Au", "8d", 0, 0, 0.5], ["O", "8e", 0, 0.25, 0.121]], "relaxed_in": "r²SCAN", "starting_structure": "a calculated one from the Open Quantum Materials Database"}, "values": {"gap_slope_with_pressure_meV_per_GPa": null, "gap_slope_with_log_volume_eV": null, "least_direct_gap_slope_with_log_volume_eV": null, "hydrostatic_bulk_modulus_GPa": null}, "ground_state": {"method": "r²SCAN", "program": "dft", "energy_above_hull_meV_per_atom": 77, "band_gap_eV": 1.97, "band_gap_with_spin_orbit_eV": 1.54, "magnetic_order": "none"}, "notes_on_the_results": {"notes": ["Under pressure the cell's shape doesn't follow smoothly, so the numbers that follow may be far off, and don't count as results. With 2% less and more volume (steps of 0.02 in ln V), and the shape and atoms relaxed, the pressure changes by +1.30 and −0.85 GPa, which is a bulk modulus of 53.7 GPa. Each 1% of volume changes a by 0.52% and c by −0.04%. The r²SCAN gap changes by −42 meV when squeezed and by +63 meV when stretched. Those make no single slope. The squeezed side alone gives a dE/d ln V of 2.10 eV and the stretched side 3.16, and neither counts as a result. The least direct gap changes by −42 meV when squeezed and by +63 meV when stretched. Those make no single slope. The squeezed side alone gives a dE/d ln V of 2.10 eV and the stretched side 3.16, and neither counts as a result.", "Its elastic constants didn't settle whether the structure is mechanically stable, and these results are for it with its symmetry kept.", "The remaining notes are on the crystal's structure and ground state.", "The crystal's relaxation began in space group C2/c with 10 atoms in the primitive cell, and ended within 0.03 Å of the higher symmetry of space group I4_1/amd."]}, "run_times": {"this_property": ["r²SCAN relaxation in a fixed cell, 9 runs (10 atoms, 200 k-points): from 8 s (1 step) to 20 s (6 steps) on 16 vCPUs (AMD EPYC), summing to 2.2 min.", "r²SCAN single point with band energies, 3 runs (10 atoms, 60 k-points, bands at 73 k-points): 17 to 19 s each on 4 vCPUs (AMD EPYC), summing to 54 s.", "Together these used 39 vCPU-minutes."]}}